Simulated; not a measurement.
{"formula": "Ni5P", "space_group": "C2/m", "property": "magnetic ground state among collinear orders", "method": {"name": "r²SCAN", "program": "dft", "known_error": "On metals of V to Ni other than oxides and halides in our tests, it told rightly whether a magnet has a net moment or is an antiferromagnet in 82 of 96, made strong magnets' net moments 14% too large on average, and gave moments to 13 of 22 that have no magnetic order. Its competing phases and elements may have used any of our builds. Put on one zero, their energies agreed within 0.13 meV per atom in nine of ten, but about one magnetic run in fifty ended in another state."}, "notes": ["The moments are spins alone, and a site's is that within a sphere whose radius is about 0.4 of its atom's shortest bond.", "A label such as Ni2 counts that element's sites, in the structure's order.", "Moments that are too large can reverse the polarisation's sign, as they do in iron.", "This is the lowest state found from 11 collinear starts.", "In our tests r²SCAN made most magnetic metals' net moments too large, a few by over half. A weak moment can be several times too large, and even a large one may not be real."], "caution": "Some of these results are doubtful; see the notes after them.", "structure": {"cell": {"a": 4.907, "b": 6.896, "c": 7.522, "beta": 98.43}, "sites": [["Ni", "4g", 0, 0.1836, 0], ["Ni", "4i", 0.2564, 0, 0.5076], ["Ni", "4i", 0.3528, 0, 0.8512], ["Ni", "8j", 0.0349, 0.2395, 0.6738], ["P", "4i", 0.2246, 0, 0.2119]], "relaxed_in": "r²SCAN", "starting_structure": "a calculated one, made by putting other elements into a structure from the Materials Project or the Crystallography Open Database and relaxing it with the learned potential PET-OMat"}, "values": {"magnetic_order": "ferromagnetic", "kind_of_order_is_decided_in_this_method": true, "net_moment_μB_per_formula_unit": 0.45, "magnetisation_T": 0.083, "site_moments_μB": {"Ni2": 0.16, "Ni3": 0.12, "Ni4": 0.1}, "spin_polarisation_at_fermi_level_percent": -23}, "ground_state": {"method": "r²SCAN", "program": "dft", "energy_above_hull_meV_per_atom": 61}, "notes_on_the_results": {"notes": ["The polarisation is averaged over about 0.1 eV, and is negative since it favours the minority spin.", "DFT often gives a metal weak moments that the real one lacks, so this one's may not be real."]}}